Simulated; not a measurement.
{"series": "Responses to fields and strains: Hf0.5Zr0.5O2 with 2 Ba on cation sites and 2 anion vacancies, in a cell of 32 formula units, as a (111) film", "what_changes": "the strain", "about": "These values are gathered from the members' own records, and the series may have further members that aren't given here. A pair of members is compared in the methods that have both. The methods disagree on it if two put it in opposite orders, each by more than any stated margin, and it's otherwise too close to tell if one is within that margin. Signs are counted likewise. A percentage is null where the mean size is within the margin. Agreement between methods doesn't show that they're right.", "quantities": [{"quantity": "the polar phase's static permittivity normal to the film", "methods_and_checks": ["DFT, for one domain at 0 K, from structures that the learned potential PET-MAD proposed. Each functional has its own relaxations. Against measurements, the static permittivity of stress-free cells in r²SCAN+rVV10 had errors of −31 to +145% (8 values) in HfO2 and its alloys and −11 to +27% (6 values) in ZrO2 and its alloys."], "agreement": {"margin": 0.3, "all methods": {"on_each_pair's_order": {"agree": 3, "disagree": 0}}, "r²SCAN against r²SCAN+rVV10": {"on_each_pair's_order": {"agree": 3, "disagree": 0}, "mean_difference": 2.37, "mean_absolute_difference_as_percent_of_the_mean_size": 9.3}, "PBEsol against r²SCAN+rVV10": {"on_each_pair's_order": {"agree": 3, "disagree": 0}, "mean_difference": 2.8, "mean_absolute_difference_as_percent_of_the_mean_size": 11.0}, "LDA against r²SCAN+rVV10": {"on_each_pair's_order": {"agree": 3, "disagree": 0}, "mean_difference": -0.533, "mean_absolute_difference_as_percent_of_the_mean_size": 2.1}}}, {"quantity": "the polar phase's e33, in C/m²", "methods_and_checks": ["DFT, for one domain at 0 K, from structures that the learned potential PET-MAD proposed. Each functional has its own relaxations. Signs are for an axis along the polarisation, as counted from the fluorite structure. This quantity wasn't checked against measurements in HfO2 or ZrO2."]}, {"quantity": "the polar phase's d33 with its plane clamped, in pm/V", "methods_and_checks": ["DFT, for one domain at 0 K, from structures that the learned potential PET-MAD proposed. Each functional has its own relaxations. Signs are for an axis along the polarisation, as counted from the fluorite structure. This quantity wasn't checked against measurements in HfO2 or ZrO2."]}, {"quantity": "the tetragonal phase's static permittivity normal to the film, with its fourfold axis at about 55° to the film's normal", "methods_and_checks": ["DFT, for one domain at 0 K, from structures that the learned potential PET-MAD proposed. Each functional has its own relaxations. Against measurements, the static permittivity of stress-free cells in r²SCAN+rVV10 had errors of −31 to +145% (8 values) in HfO2 and its alloys and −11 to +27% (6 values) in ZrO2 and its alloys."], "agreement": {"margin": 0.3, "all methods": {"on_each_pair's_order": {"agree": 1, "disagree": 1, "too_close_to_tell": 1}}, "r²SCAN against r²SCAN+rVV10": {"on_each_pair's_order": {"agree": 2, "disagree": 1}, "mean_difference": 1.7, "mean_absolute_difference_as_percent_of_the_mean_size": 6.3}, "PBEsol against r²SCAN+rVV10": {"on_each_pair's_order": {"agree": 3, "disagree": 0}, "mean_difference": 1.73, "mean_absolute_difference_as_percent_of_the_mean_size": 6.4}, "LDA against r²SCAN+rVV10": {"on_each_pair's_order": {"agree": 2, "disagree": 0, "too_close_to_tell": 1}, "mean_difference": 0.2, "mean_absolute_difference_as_percent_of_the_mean_size": 2.0}}}, {"quantity": "the monoclinic phase's static permittivity normal to the film, with its long axis (when stress-free) at about 55° to the film's normal, its twofold axis at about 55° to the film's normal and the normal within its acute angle"}]}